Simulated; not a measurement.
{"material": "amorphous SiO₂/largely crystalline HfO₂ with an oxide layer of 50% Al and 50% W", "family": "dipole layers between amorphous silica and largely crystalline hafnia", "design": {"dopant": "Al", "codopant": "W", "share": 50}, "added_cations_1e14_per_cm2": {"Al": 3.63, "W": 3.63}, "method": "Learned potentials made this structure. NEP89 quenched the two films, and PET-MAD relaxed them, and then, with every mass set to 25 u, melted the middle of the stack at 5000 K, held it at 3200 K for 4.5 ps, cooled it to 1400 K in 9 ps and then to 100 K, and relaxed it. r²SCAN at 500 eV (PAW, Γ point, dipole correction) then relaxed it for up to 12 steps, towards 0.12 eV/Å. Atoms tagged 0 stayed where the potentials put them, and those tagged 2 moved as one body. The undoped stacks' and crystalline oxides' values were calculated beforehand in the DFT code, with the same PAW files. A threshold shift is the vacuum step of a blank, which is the same stack with a layer of HfO₂, less this stack's.", "check_against_measurements": "This method missed its check: for six elements, differences between mean shifts were 0.32 V off, where 0.25 was allowed and predicting no change gives 0.44. That supports a large change's direction, and not its size. The other quantities are unchecked. Measured with Al alone, in other stacks: +40 mV for each 10¹⁴/cm² (Suarez-Segovia et al., IEEE Electron Device Letters), and +0.12 V for 0.56 nm of its oxide (Zheng et al., IEEE Transactions on Electron Devices, 2022). No measured shift was compared for W.", "limits": "There is no silicon channel, gate metal or fixed charge, and the layer was put at the interface by hand. The potentials have no explicit long-range electrostatics. PET-MAD's energies favour large dipoles more than r²SCAN's do, so it probably exaggerates differences between layers. The slab's free faces can set its gap. The melt's height is fixed by an assumed volume for each oxide, which the added thickness mostly repeats.", "note": "This is one small glass. Its step scatters from glass to glass by 0.6 to 1.2 V, depending on the layer, so only the mean of many is a prediction. A state's shares are as the DFT code divides it among the atoms, and another division would give other shares.", "zero_of_the_shifts": "The blank only adds HfO₂ to HfO₂, which should shift nothing, yet its vacuum step lies 0.26 ± 0.05 V from that of the stack with no layer, for an unknown cause. So the zero of these shifts is unsure by about that much, and those from the blank were mostly more negative than the measured ones.", "threshold_shift_of_all_cells_V": {"mean": 0.095, "standard_error": 0.073, "cells": 124, "mean_from_the_stack_with_no_layer": 0.362}, "r2SCAN": {"vacuum_step_hafnia_less_silica_eV": -0.462, "slab_gap_eV": 3.41, "highest_filled_state_shares": {"O": 0.97, "Si": 0.0, "Hf": 0.02, "W": 0.01, "Al": 0.0}, "lowest_empty_state_shares": {"O": 0.38, "Si": 0.0, "Hf": 0.03, "W": 0.58, "Al": 0.01}, "threshold_shift_V": -0.926, "largest_force_left_eV_per_angstrom": 0.193, "dopants": {"Al": {"effective_coordination_number": 4.02, "oxygen_bond_angstrom": 1.784, "share_of_its_oxygens_on_Si": 0.29, "share_of_its_oxygens_on_Hf": 0.36}, "W": {"effective_coordination_number": 4.29, "oxygen_bond_angstrom": 1.814, "share_of_its_oxygens_on_Si": 0.06, "share_of_its_oxygens_on_Hf": 0.31}}, "Si_O_Si_bridges": 46, "oxygens_on_one_Si": 4, "O_O_bonds": 0}, "structure_from_the_learned_potentials": {"cell_angstrom": [10.5, 10.5, 30.0], "elements": "O O O Si O O Si Si O O O O O O Si O O Si Si O O O Si O O Si Si Si Si O O O Si Si O O O O O O O O O Si O Si O O O O O O Si Si Si O Si O Si O Si O O Si O Si Si O O O O O O O Hf O O O Hf O O O Hf O O O O Hf Hf Hf O Hf Hf Hf O Hf Hf O Hf O Hf Hf O O O Hf Hf O O O O O Hf O O O Hf O O O Hf Hf O Hf O Hf Hf O O O O O O O O O Hf O O O O O O O O O W Al O O O Al W O W O W O O O O O O O O Al O Al O O", "tags": "00101011101100111000011000001111010101111000110011001100011111110000110021212221121112122211212111211121221221111212221222212111111222112222121211111111111111111111111111", "positions_angstrom": [[1.993, 1.491, 9.072], [4.124, 2.274, 7.675], [1.563, 9.621, 12.381], [9.264, 4.665, 6.151], [8.545, 9.106, 10.406], [5.684, 2.677, 5.644], [4.56, 9.986, 9.773], [4.324, 4.563, 12.568], [8.157, 1.107, 10.425], [8.797, 4.752, 7.706], [7.118, 8.649, 12.644], [1.201, 5.815, 9.94], [2.145, 7.383, 8.136], [10.11, 0.345, 8.828], [6.659, 5.597, 10.769], [9.494, 8.84, 13.696], [3.38, 3.29, 10.088], [0.971, 0.713, 8.065], [4.201, 2.12, 6.07], [4.209, 0.537, 5.708], [8.827, 8.846, 6.161], [2.744, 4.819, 12.207], [8.661, 10.41, 9.427], [0.707, 1.694, 6.782], [6.186, 9.282, 6.14], [2.077, 8.446, 6.903], [9.853, 7.606, 6.471], [4.667, 9.713, 6.528], [3.688, 2.17, 11.255], [3.356, 9.041, 10.437], [7.982, 5.285, 11.659], [6.666, 4.656, 9.42], [0.854, 7.152, 9.1], [9.147, 4.188, 11.429], [7.365, 2.613, 7.775], [4.604, 2.975, 12.307], [4.688, 10.034, 8.117], [10.372, 1.043, 11.758], [1.886, 7.153, 12.02], [0.814, 8.434, 10.109], [2.399, 1.645, 12.115], [10.065, 7.369, 8.097], [2.804, 2.816, 5.497], [7.881, 3.848, 8.692], [4.355, 0.947, 10.456], [8.77, 1.374, 11.914], [1.689, 9.894, 7.508], [1.978, 3.761, 7.774], [10.179, 2.892, 15.094], [6.78, 7.143, 10.389], [3.549, 8.567, 6.227], [7.71, 10.076, 8.164], [1.184, 0.756, 12.595], [1.476, 5.608, 11.56], [2.926, 2.761, 8.642], [8.186, 3.61, 5.478], [1.425, 3.113, 6.388], [5.944, 9.507, 10.4], [8.018, 9.5, 13.749], [8.102, 0.51, 13.075], [7.115, 8.59, 11.021], [8.732, 2.924, 12.351], [4.765, 1.363, 17.083], [2.008, 8.546, 11.184], [9.304, 6.249, 5.734], [7.235, 2.443, 6.152], [7.643, 9.903, 6.554], [7.726, 0.898, 5.862], [9.003, 3.64, 9.892], [5.279, 5.407, 11.577], [0.268, 4.088, 5.818], [0.856, 7.983, 5.919], [8.34, 4.768, 24.47], [9.451, 8.125, 20.744], [1.796, 3.015, 24.093], [9.354, 3.054, 18.817], [8.338, 1.269, 24.465], [0.325, 10.016, 22.708], [9.711, 8.266, 22.995], [1.683, 1.004, 20.159], [4.358, 10.054, 19.074], [0.323, 3.018, 22.706], [5.347, 8.222, 19.071], [7.097, 10.104, 18.367], [9.403, 4.758, 20.858], [3.048, 10.023, 22.51], [4.198, 8.236, 20.882], [1.797, 10.016, 24.096], [1.797, 6.515, 24.089], [7.048, 6.516, 24.097], [4.167, 4.718, 20.843], [2.781, 3.008, 20.409], [4.463, 8.268, 22.992], [2.929, 9.986, 20.478], [3.091, 8.268, 24.462], [8.179, 10.013, 20.286], [8.006, 6.53, 20.384], [6.923, 8.35, 20.444], [7.044, 3.016, 24.094], [1.359, 3.058, 18.947], [8.008, 3.029, 20.345], [0.238, 4.715, 19.244], [0.648, 1.267, 24.522], [6.614, 6.736, 15.821], [3.091, 4.766, 24.46], [9.711, 1.266, 22.994], [0.078, 1.425, 18.924], [5.9, 8.27, 24.522], [5.573, 3.015, 22.704], [4.213, 6.512, 19.066], [9.467, 1.354, 20.763], [9.268, 6.309, 18.769], [5.44, 1.365, 19.103], [3.05, 6.518, 22.506], [6.738, 6.608, 18.555], [5.576, 6.518, 22.707], [4.458, 1.266, 22.994], [0.65, 4.769, 24.52], [4.523, 8.356, 17.181], [8.299, 10.017, 22.511], [7.046, 10.016, 24.094], [9.709, 4.767, 22.995], [8.341, 8.266, 24.468], [5.363, 4.716, 19.063], [0.65, 8.264, 24.52], [2.736, 6.533, 20.418], [0.061, 8.05, 18.863], [6.624, 3.034, 18.814], [1.301, 6.423, 18.97], [4.2, 1.342, 20.874], [8.902, 8.226, 17.256], [8.298, 6.516, 22.511], [0.325, 6.516, 22.7], [5.899, 4.766, 24.519], [6.95, 1.165, 20.508], [1.656, 4.754, 20.755], [4.462, 4.766, 22.99], [5.897, 1.266, 24.52], [3.044, 3.012, 22.507], [3.09, 1.268, 24.47], [6.871, 4.842, 20.518], [8.295, 3.02, 22.51], [1.667, 8.45, 20.284], [5.577, 10.017, 22.701], [5.092, 4.946, 16.991], [9.869, 9.995, 19.073], [2.917, 8.08, 16.281], [0.632, 9.071, 13.951], [9.441, 0.64, 16.779], [0.771, 0.473, 14.192], [3.287, 10.031, 15.516], [0.093, 1.317, 15.697], [4.972, 6.077, 15.554], [0.645, 4.762, 17.09], [3.241, 1.17, 16.183], [8.515, 5.199, 16.392], [10.079, 4.627, 15.708], [4.272, 7.568, 14.761], [1.684, 8.595, 17.515], [4.776, 4.915, 14.102], [4.129, 3.031, 18.946], [3.059, 6.282, 16.411], [0.107, 5.729, 14.508], [1.48, 1.306, 16.884], [0.103, 4.775, 11.893], [7.949, 6.697, 17.208], [3.258, 2.258, 14.867], [8.186, 9.848, 16.892], [1.648, 8.158, 14.903], [7.513, 9.66, 15.255]]}, "structure_after_r2SCAN": {"cell_angstrom": [10.5, 10.5, 30.0], "elements": "O O O Si O O Si Si O O O O O O Si O O Si Si O O O Si O O Si Si Si Si O O O Si Si O O O O O O O O O Si O Si O O O O O O Si Si Si O Si O Si O Si O O Si O Si Si O O O O O O O Hf O O O Hf O O O Hf O O O O Hf Hf Hf O Hf Hf Hf O Hf Hf O Hf O Hf Hf O O O Hf Hf O O O O O Hf O O O Hf O O O Hf Hf O Hf O Hf Hf O O O O O O O O O Hf O O O O O O O O O W Al O O O Al W O W O W O O O O O O O O Al O Al O O", "tags": "00101011101100111000011000001111010101111000110011001100011111110000110021212221121112122211212111211121221221111212221222212111111222112222121211111111111111111111111111", "positions_angstrom": [[1.993, 1.491, 9.072], [4.124, 2.274, 7.675], [1.673, 9.621, 12.261], [9.264, 4.665, 6.151], [8.591, 9.092, 10.378], [5.684, 2.677, 5.644], [4.612, 9.982, 9.762], [4.363, 4.606, 12.531], [8.18, 1.1, 10.419], [8.797, 4.752, 7.706], [7.156, 8.595, 12.588], [1.2, 5.826, 9.947], [2.145, 7.383, 8.136], [10.11, 0.345, 8.828], [6.64, 5.602, 10.722], [9.593, 8.736, 13.444], [3.416, 3.298, 10.058], [0.971, 0.713, 8.065], [4.201, 2.12, 6.07], [4.209, 0.537, 5.708], [8.827, 8.846, 6.161], [2.762, 4.799, 12.17], [8.669, 10.406, 9.421], [0.707, 1.694, 6.782], [6.186, 9.282, 6.14], [2.077, 8.446, 6.903], [9.853, 7.606, 6.471], [4.667, 9.713, 6.528], [3.765, 2.194, 11.224], [3.429, 8.992, 10.37], [7.924, 5.234, 11.649], [6.656, 4.652, 9.383], [0.854, 7.152, 9.1], [9.125, 4.178, 11.413], [7.365, 2.613, 7.775], [4.695, 3.026, 12.23], [4.688, 10.034, 8.117], [10.443, 1.044, 11.702], [1.903, 7.154, 11.995], [0.85, 8.448, 10.08], [2.458, 1.668, 12.053], [10.065, 7.369, 8.097], [2.804, 2.816, 5.497], [7.881, 3.848, 8.692], [4.4, 0.942, 10.439], [8.84, 1.357, 11.89], [1.689, 9.894, 7.508], [1.978, 3.761, 7.774], [10.391, 2.707, 14.852], [6.854, 7.13, 10.303], [3.549, 8.567, 6.227], [7.71, 10.076, 8.164], [1.272, 0.738, 12.505], [1.479, 5.595, 11.575], [2.926, 2.761, 8.642], [8.186, 3.61, 5.478], [1.425, 3.113, 6.388], [5.999, 9.507, 10.377], [8.136, 9.416, 13.634], [8.204, 0.447, 13.026], [7.158, 8.562, 10.97], [8.77, 2.9, 12.339], [5.113, 1.082, 16.788], [2.084, 8.511, 11.11], [9.304, 6.249, 5.734], [7.235, 2.443, 6.152], [7.643, 9.903, 6.554], [7.726, 0.898, 5.862], [8.995, 3.623, 9.88], [5.226, 5.478, 11.466], [0.268, 4.088, 5.818], [0.856, 7.983, 5.919], [8.524, 4.456, 24.194], [9.644, 7.8, 20.484], [1.98, 2.703, 23.818], [9.522, 2.79, 18.566], [8.521, 0.957, 24.189], [0.508, 9.704, 22.432], [9.894, 7.954, 22.719], [1.894, 0.67, 19.856], [4.553, 9.692, 18.699], [0.506, 2.706, 22.43], [5.527, 7.867, 18.799], [7.338, 9.965, 18.15], [9.576, 4.485, 20.588], [3.231, 9.711, 22.234], [4.399, 7.944, 20.604], [1.98, 9.704, 23.82], [1.98, 6.203, 23.814], [7.231, 6.204, 23.822], [4.369, 4.345, 20.568], [2.985, 2.681, 20.134], [4.646, 7.956, 22.716], [3.148, 9.673, 20.18], [3.274, 7.956, 24.186], [8.362, 9.737, 20.061], [8.203, 6.237, 20.094], [7.113, 8.066, 20.142], [7.227, 2.703, 23.818], [1.518, 2.76, 18.745], [8.185, 2.751, 20.084], [0.433, 4.429, 19.006], [0.831, 0.955, 24.246], [6.921, 6.648, 15.536], [3.274, 4.453, 24.184], [9.894, 0.954, 22.718], [0.247, 1.144, 18.694], [6.083, 7.958, 24.246], [5.756, 2.703, 22.428], [4.414, 6.173, 18.87], [9.654, 1.087, 20.51], [9.469, 6.027, 18.456], [5.686, 1.017, 18.824], [3.233, 6.206, 22.23], [6.989, 6.362, 18.247], [5.759, 6.206, 22.432], [4.642, 0.953, 22.718], [0.833, 4.457, 24.244], [4.824, 7.7, 16.822], [8.482, 9.704, 22.235], [7.229, 9.704, 23.818], [9.892, 4.455, 22.719], [8.524, 7.954, 24.192], [5.523, 4.37, 18.793], [0.833, 7.952, 24.245], [2.905, 6.235, 20.172], [0.284, 7.795, 18.654], [6.804, 2.72, 18.55], [1.485, 6.144, 18.717], [4.401, 0.993, 20.573], [9.171, 8.058, 17.051], [8.481, 6.204, 22.236], [0.509, 6.204, 22.424], [6.082, 4.454, 24.243], [7.135, 0.889, 20.296], [1.859, 4.457, 20.498], [4.645, 4.454, 22.714], [6.08, 0.954, 24.245], [3.227, 2.7, 22.231], [3.273, 0.956, 24.194], [7.046, 4.564, 20.214], [8.478, 2.708, 22.234], [1.861, 8.137, 20.094], [5.76, 9.705, 22.426], [5.242, 4.862, 16.749], [10.057, 9.715, 18.891], [2.938, 7.81, 15.996], [0.71, 9.008, 13.759], [9.748, 0.477, 16.677], [0.898, 0.35, 14.081], [3.505, 9.762, 15.386], [0.353, 1.203, 15.576], [5.227, 6.154, 15.48], [0.892, 4.414, 16.88], [3.541, 0.931, 15.961], [8.927, 5.225, 15.896], [10.472, 4.458, 15.405], [4.244, 7.409, 14.497], [1.942, 8.457, 17.396], [4.897, 4.951, 14.014], [4.296, 2.697, 18.623], [2.924, 6.082, 16.198], [0.833, 5.417, 14.27], [1.79, 1.169, 16.653], [0.07, 4.794, 11.85], [8.266, 6.508, 16.957], [3.588, 1.917, 14.57], [8.466, 9.689, 16.753], [1.576, 8.025, 14.788], [7.724, 9.545, 15.164]]}, "run_times": ["melt and quench of 2 cells with the learned potential PET-MAD, 64 runs (170 atoms): 2,884 to 5,459 s each on 4 vCPUs (AMD EPYC).", "r²SCAN relaxation, 127 runs (170 atoms): 126 to 1,342 s each on 16 vCPUs (AMD EPYC, Intel Xeon).", "HSE06 single point, 4 runs (170 atoms): 478 to 1,537 s each on 16 vCPUs (AMD EPYC, Intel Xeon)."]}